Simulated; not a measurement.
{"formula": "Ce2MgPd3Si4", "space_group": "P-4m2", "property": "relaxed structure and formation energy", "method": {"name": "r²SCAN", "program": "dft", "known_error": "On alloys and other crystals with few anions or none in our tests, it missed measured formation enthalpies by 0.05 eV per atom and volumes by 1.5% on average. Its competing phases and elements may have used any of our builds. Put on one zero, their energies agreed within 0.13 meV per atom in nine of ten, but about one magnetic run in fifty ended in another state."}, "notes": ["A learned potential took the relaxation's first steps, and DFT finished it. No distortion of lower symmetry was looked for, except any that an order of spins or orbitals brings, so the crystal may be unstable against one.", "The hull is built from a list of measured and predicted phases of these elements, in the same method. Most of those were relaxed by a learned potential and then loosely by DFT, which in a few left the potential's cell as it was.", "In our tests the cohesive energies of 22 transition metals missed by 0.4 eV per atom on average, and a compound carries its elements' errors in proportion.", "The states at the Fermi level are averaged over about 0.1 eV.", "A label such as Pd1 counts that element's sites, in the structure's order.", "Our list of phases has no other structure of this formula, so none was compared.", "r²SCAN leaves the 4f electron of trivalent Ce at the Fermi level, which can make an insulator a metal. A partly filled 4f shell has several states in r²SCAN, and a calculation can end in one that is up to 0.1 eV per atom above the lowest.", "r²SCAN can give a metal moments that are too large, or that the real one lacks, and can choose the wrong order.", "The moment on Ce is the spin alone, without the orbital moment, which opposes the spin and is usually larger."], "values": {"formation_energy_eV_per_atom": -0.816, "energy_above_hull_meV_per_atom": 43, "cohesive_energy_eV_per_atom": 4.88, "band_gap_eV": 0.0, "states_at_fermi_level_per_eV_per_atom": 0.47, "unenhanced_sommerfeld_coefficient_mJ_per_K2_per_mol_of_atoms": 1.1, "density_g_per_cm3": 6.62, "volume_Å3_per_atom": 18.47, "magnetic_order": "antiferromagnetic", "kind_of_order_is_decided_in_this_method": true, "net_moment_μB_per_formula_unit": 0.0, "dimensions_of_bonding": 3, "is_polar": false, "nearest_neighbours_Å": {"Pd–Si": 2.43, "Mg–Si": 2.62, "Ce–Si": 3.19}, "neighbours": {"Ce": "8 Si (4 at 3.19 and 4 at 3.27 Å), 6 Pd (4 at 3.24 and 2 at 3.43 Å) and 2 Mg at 3.43 Å", "Mg": "4 Si at 2.62 Å, 4 Pd at 2.98 Å and 4 Ce at 3.43 Å", "Pd1": "4 Si at 2.62 Å, 4 Mg at 2.98 Å and 4 Ce at 3.43 Å", "Pd2": "5 Si (4 at 2.43 and 1 at 2.44 Å) and 4 Ce at 3.24 Å", "Si1 and Si2": "4 Pd at 2.43 Å, 4 Si at 2.98 Å and 4 Ce at 3.27 Å", "Si3": "3 Pd (1 at 2.44 and 2 at 2.62 Å), 2 Mg at 2.62 Å and 4 Ce at 3.19 Å"}, "shortest_distances_of_other_pairs_Å": {"Pd–Pd": 3.84}, "lowest_mixture_of_other_formulas": [{"formula": "CePd2Si2", "space_group": "I4/mmm", "share_of_atoms": 0.5, "formation_energy_eV_per_atom": -0.941, "structure_is_from": "the Materials Project"}, {"formula": "CeMgPdSi2", "space_group": "I-4m2", "share_of_atoms": 0.5, "formation_energy_eV_per_atom": -0.777, "structure_is_by_analogy": true}], "energy_above_that_mixture_meV_per_atom": 43}, "structure": {"cell": {"a": 4.209, "c": 10.423}, "sites": [["Ce", "2g", 0, 0.5, 0.2602], ["Mg", "1a", 0, 0, 0], ["Pd", "1b", 0.5, 0.5, 0], ["Pd", "2g", 0, 0.5, 0.6161], ["Si", "1c", 0.5, 0.5, 0.5], ["Si", "1d", 0, 0, 0.5], ["Si", "2g", 0, 0.5, 0.8505]], "relaxed_in": "r²SCAN", "before_relaxation": {"source": "a calculated one from the Alexandria database", "space_group": "P-4m2", "cell": {"a": 4.204, "c": 10.405}, "sites": [["Ce", "2g", 0, 0.5, 0.2601], ["Mg", "1a", 0, 0, 0], ["Pd", "1b", 0.5, 0.5, 0], ["Pd", "2g", 0, 0.5, 0.618], ["Si", "1c", 0.5, 0.5, 0.5], ["Si", "1d", 0, 0, 0.5], ["Si", "2g", 0, 0.5, 0.8506]]}}, "notes_on_the_results": {"notes": ["The formation energy is relative to fcc Ce, hcp Mg, fcc Pd (ferromagnetic in r²SCAN, unlike the real metal; the moments lower that metal by about 10 meV per Pd atom) and diamond Si."]}, "run_times": {"relaxation_and_ground_state": ["The learned potential PET-MAD, first guess at the structure, which DFT may not use (10 atoms): 12 s on 4 vCPUs (AMD EPYC).", "r²SCAN single point, 2 runs (10 atoms): 9 s (64 k-points, spin-polarised) and 20 s (196 k-points, light settings) on 4 vCPUs.", "r²SCAN single point (40 atoms, 144 k-points, spin-polarised): 96 s on 16 vCPUs (AMD EPYC).", "r²SCAN relaxation, with its SCF unconverged, 2 runs (spin-polarised): 82 s (10 atoms, 200 k-points) and 3.2 min (20 atoms, 120 k-points) on 16 vCPUs (AMD EPYC).", "r²SCAN relaxation, 3 runs (spin-polarised): from 3.1 min (40 atoms, 64 k-points, 3 steps) to 9.7 min (20 atoms, 294 k-points, 5 steps) on 16 vCPUs (AMD EPYC), summing to 16 min.", "r²SCAN relaxation, 4 runs (spin-polarised): from 12 min (40 atoms, 64 k-points, 3 steps) to 30 min (20 atoms, 294 k-points, 5 steps) on 32 vCPUs (Intel Xeon), summing to 88 min.", "r²SCAN single point, 3 runs (10 atoms, spin-polarised, light settings): from 3.9 min to 6.2 min (both of those: 196 k-points) on 4 vCPUs (Intel Xeon), summing to 15 min.", "r²SCAN single point, 14 runs (spin-polarised): from 47 s (20 atoms, 98 k-points, light settings) to 36 min (20 atoms, 288 k-points) on 16 vCPUs, summing to 2.4 h.", "r²SCAN single point with band energies (40 atoms, 144 k-points, bands at 42 k-points, spin-polarised): 2.1 min on 16 vCPUs (AMD EPYC).", "Together these used 92 vCPU-hours."]}}